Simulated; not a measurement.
{"formula": "NiIr5", "space_group": "Cmmm", "property": "magnetocrystalline anisotropy and orbital moments", "method": {"name": "r²SCAN with spin–orbit coupling, in the projected form, by second variation, summed by tetrahedra", "program": "dft", "known_error": "On 20 ferromagnetic metals in our tests, given their measured structures and orders, it had the measured easy direction for 16 and the anisotropy constant within a factor of two for 10, but another order can reverse its sign. r²SCAN has no unique form for spins that can tilt. On 60 random magnets with small cells, in the DFT code but with smearing, older PAW data and coarser k-meshes, the spin–orbit part in its multicollinear form, which we trust less, differed from the projected form's by a median of 21%, and had the other sign for 6. In the projected form, second variation came within 10% of self-consistent runs for 56 of the 58 of those that had both."}, "notes": ["The anisotropy is for 0 K, and includes the dipolar energy. We haven't tested the orbital moments against measurements.", "An element's sites are numbered as they come in the structure.", "The remaining notes are on the crystal's structure and ground state.", "r²SCAN can give a metal moments that are too large, or that the real one lacks, and can choose the wrong order."], "caution": "Some of these results are doubtful; see the notes after them.", "structure": {"cell": {"a": 3.813, "b": 11.397, "c": 3.793}, "sites": [["Ni", "2a", 0, 0, 0], ["Ir", "2c", 0.5, 0, 0.5], ["Ir", "4i", 0, 0.3311, 0], ["Ir", "4j", 0, 0.1636, 0.5]], "relaxed_in": "r²SCAN", "starting_structure": "a calculated one from the Alexandria database"}, "values": {"anisotropy_constant_MJ_per_m3": 0.078, "anisotropy_energy_meV_per_magnetic_atom": 0.04, "easy_axis": "b", "hard_axis": "c", "direction_is_clear_of_the_k_point_error": false, "spin_magnetisation_T": 0.19, "orbital_moments_μB": {"spins along b": {"Ni": 0.013, "Ir1": 0.031, "Ir2": 0.012, "Ir3": 0.013}, "spins along a": {"Ni": 0.006, "Ir1": 0.03, "Ir2": 0.009, "Ir3": 0.014}}}, "ground_state": {"method": "r²SCAN", "program": "dft", "energy_above_hull_meV_per_atom": 49, "magnetic_order": "ferromagnetic", "kind_of_order_is_decided_in_this_method": false}, "notes_on_the_results": {"notes": ["Spin–orbit coupling is added to the collinear state by second variation. In r²SCAN the spin moments within atomic spheres are Ni 0.67, Ir1 0.27, Ir2 0.09, Ir3 0.14 μB.", "The easiest direction comes out as b. Spins along a cost 0.040 meV per magnetic atom more, and along c, the hardest, 0.118. The barrier between the first two is K = 0.078 MJ/m³, to within about 0.135 from the k-points and how they are summed. K is too near its error, so which direction is easier isn't settled.", "In meV per magnetic atom, the energy along a less that along b is made of +0.031 from spin–orbit coupling in second variation with smearing, +0.011 from removing the smearing and −0.002 from the dipolar fields between the atoms (without a sample's shape). Half the change in each element's spin–orbit energy is Ni −0.176, Ir +0.335. That splits what two elements cause together equally between them, and would add up to the first part if second order were exact. Here the shares add up to +0.159, which is far from it, so they are at best a rough guide to which element causes the anisotropy.", "Orbital moments are means over a site's atoms, projected on orthogonalised (Löwdin) atomic orbitals, in second variation, and positive where parallel to the atom's spin.", "The anisotropy field 2|K|/M would be 1.01 T and the hardness 1.62, but no field, magnetic hardness or energy product is given as a value, since K's sign isn't settled.", "The elements' parts add up to far more than the first part, as second order isn't enough, so second variation may be far off a self-consistent result.", "The dipolar part is summed over the spin density of the run without spin–orbit coupling. It leaves out each atom's field on itself, taking an atom to be all the points that lie nearest to it.", "In its projected form, r²SCAN sees the spin density only along the direction that is being tested, so a tilt of the spins away from that direction has no exchange field.", "By the DFT code's own check, second variation's spin–orbit part may be off even in sign, through terms of higher order in the coupling or too coarse a k-mesh.", "The finest k-mesh has 16,200 points. The directions' energies are summed on it by tetrahedra, which have no smearing but converge more slowly with the k-mesh. The density, the spin and orbital moments and the elements' shares have a Gaussian smearing of 0.1 eV. The PAW data and the cutoff, of 627 eV, are the defaults of the DFT code.", "The remaining notes are on the crystal's structure and ground state.", "Another structure of this formula, one from Alexandria in space group Pmmn, lies 11 meV per atom below the crystal.", "The magnetic order is undecided, since the lowest states are too close to rank with confidence."]}, "run_times": {"this_property": ["r²SCAN single point (6 atoms, 600 k-points, spin-polarised): 34 s on 4 vCPUs (Intel Xeon).", "NumPy and SciPy, dipolar sum over the spin density: 8 s on 4 vCPUs (Intel Xeon).", "r²SCAN single point with force-theorem magnetic anisotropy, continued from the converged state, 2 runs (6 atoms, 600 k-points, spin-polarised): 4.9 min (4,800-point k-mesh for the non-self-consistent bands) and 12 min (16,200-point k-mesh for the non-self-consistent bands) on 4 vCPUs (Intel Xeon).", "Together these used 70 vCPU-minutes."]}}